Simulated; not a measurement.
{"formula": "Sr3Cr(BO3)3", "space_group": "R-3", "property": "band gap and magnetic moments under pressure", "method": {"name": "r²SCAN+U (U = 1 eV on Cr), from cells of slightly less and more volume with the shape and atoms relaxed, at 0 K", "program": "dft", "known_error": "In our tests of r²SCAN on nine mostly stiff crystals without moments, the gap's dE/d ln V was on average 1.0 eV from the measured one and its dE/dP 7 meV per GPa, though a soft crystal's error per GPa can be many times that, and those tests say nothing of a magnet's slopes."}, "notes": ["The remaining notes are on the crystal's structure and ground state.", "In our tests on oxides, the gap in r²SCAN with a U missed measured ones by 0.5 eV on average, and was about as often too wide as too narrow.", "r²SCAN+U can choose the wrong magnetic order, or give one to a crystal that really has none."], "caution": "The crystal's structure or ground state is in some doubt; see the notes after the results.", "values": {"gap_slope_with_pressure_meV_per_GPa": 21.9, "gap_slope_with_log_volume_eV": -2.19, "least_direct_gap_slope_with_log_volume_eV": -2.46, "log_moment_slope_with_log_volume": 0.07, "hydrostatic_bulk_modulus_GPa": 99.6}, "structure": {"cell": {"a": 11.969, "c": 9.011}, "sites": [["Sr", "18f", 0.0391, 0.4722, 0.3049], ["Cr", "3a", 0, 0, 0], ["Cr", "3b", 0, 0, 0.5], ["B", "18f", 0.054, 0.1845, 0.232], ["O", "18f", 0.0101, 0.2639, 0.1842], ["O", "18f", 0.0257, 0.8801, 0.1374], ["O", "18f", 0.0482, 0.1578, 0.3824]], "relaxed_in": "r²SCAN+U (U = 1 eV on Cr)", "starting_structure": "a guess, made by putting other elements into another crystal's structure, and relaxing or resizing it with learned potentials"}, "ground_state": {"method": "r²SCAN+U", "program": "dft", "energy_above_hull_meV_per_atom": 0, "band_gap_eV": 3.38, "magnetic_order": "ferromagnetic", "kind_of_order_is_decided_in_this_method": false}, "notes_on_the_results": {"notes": ["With 2% less and more volume (steps of 0.02 in ln V), and the shape and atoms relaxed, in the same magnetic order, the pressure changes by +2.09 and −1.90 GPa, which is a bulk modulus of 99.6 GPa. Each 1% of volume changes a by 0.40% and c by 0.19%.", "The r²SCAN+U gap changes by +44 meV when squeezed and by −44 meV when stretched, so dE/d ln V is −2.19 eV and dE/dP is 21.9 meV per GPa.", "The least direct gap changes by +49 meV when squeezed and by −49 meV when stretched, so its dE/d ln V is −2.46 eV and its dE/dP is 24.7 meV per GPa.", "The integral of the spin density's size, which is 0.20 μB per atom, changes by −0.14% when squeezed and by +0.14% when stretched, so d ln m/d ln V is 0.07. The net moment doesn't change.", "The remaining notes are on the crystal's structure and ground state.", "The magnetic order is undecided, since the lowest states are too close to rank with confidence."]}, "run_times": {"this_property": ["r²SCAN+U relaxation in a fixed cell, 5 runs (32 atoms, 100 k-points, spin-polarised): from 26 s (2 steps) to 73 s (5 steps) on 16 vCPUs (AMD EPYC), summing to 3.7 min.", "r²SCAN+U single point with band energies, 3 runs (32 atoms, 100 k-points, bands at 16 k-points, spin-polarised): 21 to 23 s each on 16 vCPUs (AMD EPYC), summing to 66 s.", "Together these used 77 vCPU-minutes."]}}